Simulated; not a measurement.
{"step": "CH3OH* → CH2OH* + H*", "covered_by": "CO*, 10 in the cell, or 9.4 a nm²", "face": "Rh(211)", "about": "Part of a network of reactions for the thermal atomic layer deposition of Rh on itself. The slab was cut from the crystal at rev-vdW-DF2's lattice (a = 3.811 Å), and is 8.4 Å thick, with its lowest 50% of atoms held. It has (111) terraces three atoms wide, between (100) steps. In rev-vdW-DF2's tests of this slab with Cl, CO and an adatom, a finer k-mesh than the energies' moved an energy of adsorption by up to 0.02 eV (1.3%), a wider cell (where the site was the same) by 0.006 eV (0.4%), and more held layers by 0.03 eV (1.7%), where the percentages are of those energies' mean size. The clean slab has no moment in rev-vdW-DF2, but r²SCAN+rVV10 has a magnetic state that is 2 meV an atom lower, which isn't used.", "method": "Plane-wave PAW DFT in our DFT code. rev-vdW-DF2 made the structures and vibrations, from starts that learned potentials proposed, and r²SCAN+rVV10, optB88-vdW and RPBE are single points on those structures. optB88-vdW is close kin to rev-vdW-DF2, so their agreement shows little. RPBE has no dispersion, so it binds large fragments too weakly, to the slab and to each other. A star marks what is adsorbed. Energies are electronic, with no zero-point energy unless they say so. PET-MAD ran with D3 dispersion. The slab is Rh72, with its lowest 36 atoms held, in a cell of 1.07 nm² by 25 Å, with a dipole correction. Its k-mesh is 2×2 shifted for structures and 3×3 for energies, which are extrapolated from a Gaussian smearing of 0.2 eV. Each energy had a search for lower electronic states. rev-vdW-DF2's also tested for a magnet, and the other methods have spin only where it found one. In a bond or a structure the slab's atoms are marked (s) and the layer's (l), and z is from the slab's highest atom under the layer alone. Atoms count as bonded within 1.22 times the sum of their covalent radii plus 0.1 Å, and hollows of different stacking aren't told apart. Wavenumbers are with the slab held still, so by the reduced mass the stretch of a bond to one of its atoms is too low, by up to about half where that atom is much the lighter. The layer is held still too, so the stretch of a heavy atom's bond to one of its light atoms can be several times too low. The layer's copies are spectators, and whatever the equation names is added to them. Every structure has that same count, which stay whole on the slab but are arranged anew, and its energy is taken against the layer alone, as its own search arranged it, which needn't be the lowest way. What is added can squeeze the spectators into the rest of a small cell, which can cost more than on a wide face at this coverage. Only a metal atom that is added, bare or in a complex, may bond to spectators, and not if one of its ligands is their like. Any other bond to one counts as another species, and so as another step. Whether such a layer would form, or last at a process's temperature, isn't tested here. Each reactant and product is at its lowest found, in a cell of its own with the whole layer.", "the_layer_alone_in_rev-vdW-DF2": {"copies_by_their_bonds": {"C to 2 Rh": 7, "C to 1 Rh": 2, "C to 3 Rh": 1}}, "search": "The learned potential PET-MAD began 18 scans and 40 guesses with the bonds half made, tried tops in 112 further arrangements of the spectators, and refined the lowest. Another search began from a low pose of CH3OH* that DFT had relaxed, and DFT also tried pulling that apart. DFT tried only the lowest few paths, and a lower one may exist. Moves between sites, of the spectators too, are taken to be faster than the step.", "known_errors": ["Against 15 barriers of small molecules on Ru, Rh, Ir and NiAl, derived from measurements (three are those of functionals that match molecular beams, one of them RPBE), the mean absolute error was 0.41 eV (46% of the mean size) in rev-vdW-DF2, 0.50 (55%) in r²SCAN+rVV10, 0.35 (39%) in optB88-vdW and 0.16 (18%) in RPBE. On average rev-vdW-DF2 put the 7 from the gas 0.56 eV (77%) too low, the 5 splittings on the surface 0.29 eV (31%) too low and the 3 recombinations 0.28 eV (22%) too high. In rev-vdW-DF2, 29 differences between them of over 0.2 eV (0.87 on average) were 58% off, and 86% had the right sign. So rev-vdW-DF2 missed our pass mark (0.2 eV and 25%, with differences under 50% off and 85% right in sign). RPBE met it. Trends between faces are barely tested. No measured case had a halogen, a precursor or a large ligand, or was on Mo or a silicide.", "That check is of clean faces. Among spectators only two values were checked, water's binding among O on Ru and CO's barrier to burning among O on Rh (with 0.44 of a layer, against the measured 0.5), and the mean absolute error was 0.18 eV (20% of the mean size) in rev-vdW-DF2, 0.33 (37%) in r²SCAN+rVV10, 0.18 (21%) in optB88-vdW and 0.27 (30%) in RPBE. These are too few for a pass.", "A lower arrangement may exist. A fragment that is no step's reactant has seldom had such a start.", "Of 161 random states and tops on covered faces, a search twice as long from another seed found one lower by over 0.1 eV for 29 (18%), by 1.12 eV at most, and only a higher one for 25. It found one for 1 of the 2 that had none.", "In 14 random cases with no spin in the narrower cells, VASP's r²SCAN+rVV10 gave the saddles' heights over their two ends within 0.008 eV of this program's on average (1.0% of their mean size), and 0.04 eV at worst."], "outcome": "The top is a saddle that was converged on DFT's forces, with a negative curvature along its mode. DFT relaxations from its two sides gave the structures before and after it. Those could stop at 0.05 eV/Å, so either may be a shelf and no true minimum.", "top_above_the_reactants_eV": {"covered": {"rev-vdW-DF2": 0.95, "r²SCAN+rVV10": 1.01, "optB88-vdW": 1.07, "RPBE": 1.1, "range": "0.15 eV, 15% of their mean size (0.12 eV without RPBE)"}, "clean": {"rev-vdW-DF2": 0.46, "r²SCAN+rVV10": 0.42, "optB88-vdW": 0.57, "RPBE": 0.68}}, "top_above_the_free_molecule_eV": {"covered": {"rev-vdW-DF2": 0.19, "r²SCAN+rVV10": 0.04, "optB88-vdW": 0.33, "RPBE": 1.56, "range": "1.52 eV, 287% of their mean size (0.29 eV without RPBE)", "signs": "agree"}, "clean": {"rev-vdW-DF2": -0.36, "r²SCAN+rVV10": -0.57, "optB88-vdW": -0.28, "RPBE": 0.48}}, "top_above_the_products_eV": {"covered": {"rev-vdW-DF2": 0.31, "r²SCAN+rVV10": 0.41, "optB88-vdW": 0.26, "RPBE": 0.08, "range": "0.33 eV, 125% of their mean size (0.15 eV without RPBE)"}, "clean": {"rev-vdW-DF2": 0.81, "r²SCAN+rVV10": 0.86, "optB88-vdW": 0.85, "RPBE": 0.84}}, "reaction_energy_eV": {"covered": {"rev-vdW-DF2": 0.64, "r²SCAN+rVV10": 0.6, "optB88-vdW": 0.81, "RPBE": 1.01, "range": "0.41 eV, 54% of their mean size (0.21 eV without RPBE)", "signs": "agree"}, "clean": {"rev-vdW-DF2": -0.35, "r²SCAN+rVV10": -0.45, "optB88-vdW": -0.28, "RPBE": -0.16}}, "rise_of_the_top_from_the_clean_face_eV": {"rev-vdW-DF2": 0.56, "r²SCAN+rVV10": 0.6, "optB88-vdW": 0.61, "RPBE": 1.08, "range": "0.52 eV, 73% of their mean size (0.05 eV without RPBE)", "signs": "agree"}, "rates": {"about": "By transition-state theory, at kT/h over the highest in free energy of the top and the two sides, with no tunnelling, diffusion or count of equivalent paths. Where two fragments meet, a constant is per site, and is to be multiplied by both coverages. The adsorbate's atoms vibrate harmonically on a rigid slab, with imaginary modes and those under 50 cm⁻¹ raised to that, which understates the entropy of what is loosely bound. They leave out the layer's own vibrations and the entropy of its arrangements.", "°C": [200, 300, 400], "forward": {"rev-vdW-DF2_zero_point_change_to_the_top_eV": -0.18, "rev-vdW-DF2_prefactor_over_the_top_at_300_°C_per_s": "8.4e+12", "log10_rate_constant_per_s": {"rev-vdW-DF2": [4.7, 6.2, 7.2], "r²SCAN+rVV10": [4.1, 5.7, 6.8], "optB88-vdW": [3.4, 5.2, 6.4], "RPBE": [2.6, 4.3, 5.5], "range": [2.1, 1.9, 1.7], "range_without_RPBE": [1.3, 1.0, 0.8]}}, "backward": {"rev-vdW-DF2_zero_point_change_to_the_top_eV": -0.05, "rev-vdW-DF2_prefactor_over_the_top_at_300_°C_per_s": "1.1e+14", "log10_rate_constant_per_s": {"rev-vdW-DF2": [11.2, 11.7, 12.2], "r²SCAN+rVV10": [10.0, 10.8, 11.4], "optB88-vdW": [11.6, 12.1, 12.5], "RPBE": [13.0, 13.1, 13.1], "range": [3.0, 2.3, 1.7], "range_without_RPBE": [1.6, 1.3, 1.1]}}, "from_the_gas": {"about": "Of an ideal gas that is trapped at every collision, and then either leaves or takes this step, on 15 sites a nm². It assumes a free way to where the path begins, which may be a ready hole in the layer, so the real chance may be orders of magnitude lower.", "collisions_per_site_and_s_at_10_Pa": [14000.0, 13000.0, 12000.0], "log10_chance_per_collision_if_the_way_in_is_free": {"rev-vdW-DF2": [-4.9, -4.6, -4.4], "r²SCAN+rVV10": [-3.3, -3.3, -3.2], "optB88-vdW": [-6.4, -5.8, -5.4], "RPBE": [-20.0, -17.3, -15.3], "range": [16.7, 14.0, 12.1], "range_without_RPBE": [3.1, 2.5, 2.2]}}}, "in_rev-vdW-DF2": {"apart": {"CH3OH*": "O to 1 Rh", "CH2OH*": "C to 1 Rh; O to 1 Rh", "H*": "H to 3 Rh"}, "along_the_path": {"before": {"eV_against_the_top_on_the_structures_mesh": -0.5, "parting_C1–H3_Å": 1.18, "bonded": "H to 1 Rh"}, "top": {"eV_against_the_top_on_the_structures_mesh": 0.0, "parting_C1–H3_Å": 1.63, "bonded": "C to 1 Rh; H to 1 Rh"}, "after": {"eV_against_the_top_on_the_structures_mesh": -0.35, "parting_C1–H3_Å": 2.36, "bonded": "C to 1 Rh; H to 3 Rh"}}, "at_the_top": {"bonds_to_the_slab_Å": {"C1–Rh(s)": [2.44], "H3–Rh(s)": [1.67]}, "own_bonds_Å": {"C1–H2": 1.09, "C1–H4": 1.1, "C1–O5": 1.34, "O5–H6": 0.98}, "bader_charge_e": 0.24, "bader_charges_e": {"C1": 0.53, "H2": 0.09, "H3": -0.02, "H4": 0.1, "O5": -1.07, "H6": 0.6}, "work_function_eV": {"the_layer_alone": 6.87, "with_it": 6.75}, "wavenumbers_cm-1": "821i 90 116 138 172 261 496 555 728 1032 1121 1199 1336 1424 1664 2990 3088 3521", "to_the_nearest_spectators_Å": ["H6–O(l) 2.17", "H6–O(l) 2.35", "H2–C(l) 2.63"], "structure_Å": "C1 0.00 0.00 1.57; H2 0.72 0.79 1.80; H3 -0.09 -0.70 0.10; H4 0.37 -1.00 1.82; O5 -1.26 0.19 1.99; H6 -1.47 1.14 2.11; Rh(s) 0.34 0.65 -0.77; O(l) -0.89 3.21 2.39; O(l) -3.54 2.02 1.41; C(l) 2.17 2.93 1.33"}}, "notes": ["In RPBE the reactant lies above the free molecule at this structure, so barriers and rates from that state mean little there."], "doubts": ["The barrier to getting through the layer from the gas has no estimate here, and may be what limits this step."], "run_times": ["a search for a fragment's layers with the learned potential PET-MAD (116 atoms): 4,606 s on 16 vCPUs (AMD EPYC).", "anneals by molecular dynamics, and relaxations with a learned potential, and not DFT (92 atoms): 106 s on one shared H100.", "relaxations with a learned potential, and not DFT (92 atoms): 2 s on one shared H100.", "rev-vdW-DF2 relaxation of a slab in our DFT code, 5 runs (92 atoms): 141 to 341 s each on 16 vCPUs (AMD EPYC, Intel Xeon).", "rev-vdW-DF2 single point on a slab in our DFT code, with a search for lower electronic states, 3 runs (92 to 98 atoms): 31 to 668 s each on 16 vCPUs (AMD EPYC, Intel Xeon).", "a search for a fragment's poses with the learned potential PET-MAD (78 atoms): 266 s on 16 vCPUs (Intel Xeon).", "a search for a step's saddles with the learned potential PET-MAD, 4 runs (78 to 98 atoms): 301 to 1,412 s each on 16 vCPUs (AMD EPYC).", "a search for a fragment's poses among spectators with the learned potential PET-MAD (98 atoms): 476 s on 16 vCPUs (AMD EPYC).", "rev-vdW-DF2 search for a saddle and its ends in our DFT code, with the learned potential PET-MAD choosing the steps, 4 runs (98 atoms): 841 to 1,691 s each on 16 vCPUs (Intel Xeon).", "r²SCAN+rVV10 single point on a slab in our DFT code, with a search for lower electronic states, 2 runs (92 to 98 atoms): 217 to 307 s each on 16 vCPUs (AMD EPYC, Intel Xeon).", "optB88-vdW single point on a slab in our DFT code, with a search for lower electronic states, 2 runs (92 to 98 atoms): 127 to 137 s each on 16 vCPUs (Intel Xeon).", "RPBE single point on a slab in our DFT code, with a search for lower electronic states, 2 runs (92 to 98 atoms): 67 to 92 s each on 16 vCPUs (AMD EPYC, Intel Xeon).", "rev-vdW-DF2 force constants of an adsorbate by finite differences in our DFT code (98 atoms): 1,011 s on 16 vCPUs (Intel Xeon)."]}